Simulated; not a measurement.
{"formula": "PrCdGa", "space_group": "P-62m", "property": "Bader charges", "method": {"name": "r²SCAN, with Bader's analysis of the density", "program": "our DFT code", "known_error": "In our tests on ten compounds of lanthanides with 4f in the core, our DFT code's charge on the lanthanide was 0.03 to 0.08 e higher than VASP's, and no other element's differed by more."}, "notes": ["Sites are numbered by element in the order of the structure's list, and are given only where an element's atoms differ by 0.05 e or more.", "A Bader charge is not an oxidation state: in a salt it's usually smaller, and in an alloy it also counts how the atoms share the space.", "Our own script averages the atoms' charges, and gives any maximum of the density on a bond between two like atoms of a non-metal or metalloid to those atoms.", "Electrons between the atoms, as in an electride, count as an atom's unless the density has a maximum there.", "The remaining notes are on the crystal's structure and ground state.", "Pr is calculated as trivalent, with its 4f electrons held in the core, so their moment and levels are left out. Its PAW file is pslibrary's, regenerated with an added f projector that was set by agreement with VASP."], "values": {"mean_charges_e": {"Pr": 1.35, "Cd": -0.34, "Ga": -1.01}, "charges_of_unlike_sites_e": {"Ga1": -0.78, "Ga2": -1.13}, "mean_basin_volumes_Å3": {"Pr": 23.0, "Cd": 24.2, "Ga": 25.1}}, "structure": {"cell": {"a": 7.445, "c": 4.517}, "sites": [["Pr", "3f", 0.4201, 0, 0], ["Cd", "3g", 0.7533, 0, 0.5], ["Ga", "1a", 0, 0, 0], ["Ga", "2d", "1/3", "2/3", 0.5]], "relaxed_in": "r²SCAN", "starting_structure": "a calculated one from the Materials Project"}, "ground_state": {"method": "r²SCAN", "program": "our DFT code", "energy_above_hull_meV_per_atom": 9, "magnetic_order_without_4f_moments": "none"}, "run_times": {"this_property": ["Our DFT code, r²SCAN single point with Bader charges (9 atoms, 539 k-points): 43 s on 4 vCPUs (AMD EPYC)."]}}